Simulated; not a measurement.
{"formula": "Ca2Pt6Ge", "space_group": "C2/m", "property": "plasma frequency and Fermi velocity", "method": {"name": "r²SCAN", "program": "The DFT code and BoltzTraP2 26.3.1", "known_error": "In our tests on 28 metals, its plasma frequencies missed the measured ones by 13% in the median and were mostly too high, most of all in the magnets Fe and FeSn, at 1.7 and 2.6 times the measured."}, "notes": ["BoltzTraP2 interpolated the bands from 355 irreducible k-points. The sums over the Fermi surface are at 300 K, without spin–orbit coupling. The plasma frequency is Drude's, unscreened. All electrons are taken to have one mean free path λ, which isn't calculated. Correlations that make electrons heavier are left out."], "values": {"plasma_frequency_eV": 3.47, "rms_fermi_velocity_1e5_m_per_s": 4.95, "resistivity_times_mean_free_path_1e-16_ohm_m2": 21.3, "lowest_plasma_frequency_eV": 2.64, "highest_plasma_frequency_eV": 4.04, "resistivity_times_mean_free_path_along_best_axis_1e-16_ohm_m2": 16.4, "resistivity_times_mean_free_path_along_worst_axis_1e-16_ohm_m2": 33.0}, "structure": {"cell": {"a": 9.606, "b": 5.561, "c": 6.259, "beta": 103.95}, "sites": [["Ca", "4i", 0.356, 0, 0.139], ["Pt", "4i", 0.1157, 0, 0.6877], ["Pt", "8j", 0.1375, 0.2569, 0.3109], ["Ge", "2a", 0, 0, 0]], "relaxed_in": "r²SCAN", "starting_structure": "a calculated one from the Alexandria database"}, "ground_state": {"method": "r²SCAN", "program": "dft", "energy_above_hull_meV_per_atom": 19, "magnetic_order": "none"}, "notes_on_the_results": {"notes": ["The plasma frequency is 4.04 eV at 6° from the normal to the bc plane, 3.58 along b and 2.64 at 6° from c, with a root mean square of 3.47. On their own k-mesh, these sums have 0.34 states per eV and atom at the Fermi level.", "The resistivity times λ is 16.4 × 10⁻¹⁶ Ω m² at 3° from the normal to the bc plane, 20.3 along b and 33.0 at 3° from c, with a harmonic mean of 21.3."]}, "run_times": {"this_property": ["r²SCAN single point with band energies, 3 runs (9 atoms, 294 k-points): from 12 s (bands at 144 k-points) to 20 s (bands at 355 k-points) on 16 vCPUs (AMD EPYC), summing to 49 s.", "BoltzTraP2, band interpolation and Boltzmann transport, 2 runs (9 atoms, 5 bands): 4 s (355 irreducible k-points) and 5 s (144 irreducible k-points) on 4 vCPUs (Intel Xeon).", "Together these used 14 vCPU-minutes."]}}